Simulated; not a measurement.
{"formula": "Cu9(PO4)8", "space_group": "P-1", "property": "band gap", "method": {"name": "HSE06, without phonons or spin–orbit coupling", "program": "dft", "known_error": "In our tests on nine magnetic oxides of copper, HSE06's gap was always wider than the measured one, by 1.4 eV on average."}, "notes": ["The least direct gap is taken within one spin.", "HSE06 can hold up moments and open a false gap in a compound of more than divalent copper that is really a metal.", "Coordinates of k are in the reciprocal axes of the conventional cell.", "The remaining notes are on the crystal's structure and ground state.", "Without a U, r²SCAN can turn an insulating oxide or halide with moments into a metal.", "r²SCAN can give a metal moments that are too large, or that the real one lacks, and can choose the wrong order."], "caution": "The crystal's structure or ground state is in some doubt; see the notes after the results.", "values": {"band_gap_eV": 0.2, "gap_type": "indirect", "valence_top_at": "zone-boundary point k = (0, 0, 0.5)", "conduction_bottom_at": "Γ", "least_direct_gap_eV": 0.24, "least_direct_gap_at": "zone-boundary point k = (0, 0, 0.5)", "sizes_of_the_largest_moments_within_atomic_spheres_μB": {"Cu": 0.77}}, "structure": {"cell": {"a": 8.651, "b": 8.768, "c": 9, "alpha": 111.75, "beta": 99.01, "gamma": 106.17}, "sites": [["Cu", "1a", 0, 0, 0], ["Cu", "1e", 0.5, 0.5, 0], ["Cu", "1f", 0.5, 0, 0.5], ["Cu", "2i", 0.1506, 0.8154, 0.5567], ["Cu", "2i", 0.2159, 0.3858, 0.4391], ["Cu", "2i", 0.2861, 0.7754, 0.0683], ["P", "2i", 0.0946, 0.566, 0.7135], ["P", "2i", 0.1489, 0.9285, 0.2704], ["P", "2i", 0.3403, 0.1225, 0.8975], ["P", "2i", 0.4679, 0.6166, 0.3508], ["O", "2i", 0.0563, 0.3782, 0.5643], ["O", "2i", 0.0741, 0.4134, 0.2796], ["O", "2i", 0.0814, 0.7495, 0.1109], ["O", "2i", 0.095, 0.0663, 0.2352], ["O", "2i", 0.102, 0.9223, 0.4226], ["O", "2i", 0.1872, 0.5674, 0.8727], ["O", "2i", 0.2161, 0.0138, 0.9566], ["O", "2i", 0.2147, 0.7004, 0.674], ["O", "2i", 0.3169, 0.028, 0.7063], ["O", "2i", 0.3152, 0.3004, 0.9366], ["O", "2i", 0.3405, 0.3366, 0.5881], ["O", "2i", 0.3429, 0.9622, 0.2865], ["O", "2i", 0.3814, 0.4333, 0.3423], ["O", "2i", 0.4063, 0.7572, 0.4541], ["O", "2i", 0.4295, 0.6137, 0.1752], ["O", "2i", 0.4782, 0.8388, 0.0083]], "relaxed_in": "r²SCAN", "starting_structure": "a calculated one from the Materials Project"}, "ground_state": {"method": "r²SCAN", "program": "dft", "energy_above_hull_meV_per_atom": 87, "band_gap_eV": 0.0, "magnetic_order": "ferromagnetic", "kind_of_order_is_decided_in_this_method": false}, "notes_on_the_results": {"notes": ["Both edges belong to the majority spin.", "The remaining notes are on the crystal's structure and ground state.", "The magnetic order is undecided, since the lowest states are too close to rank with confidence."]}, "run_times": {"this_property": ["HSE06 single point with band energies, 3 runs (49 atoms, 3×3×3 k-mesh, spin-polarised): from 2.7 min (bands at 7 k-points) to 3.4 min (bands at 12 k-points) on 32 vCPUs (AMD EPYC), summing to 9.4 min.", "PBEsol+U single point, 2 runs (49 atoms, 8 k-points, spin-polarised): 29 to 34 s each on 4 vCPUs (AMD EPYC).", "PBEsol+U search for the lowest filling of the orbitals (49 atoms, 8 k-points, spin-polarised, light settings): 3.1 min on 16 vCPUs (AMD EPYC).", "Together these used 5.9 vCPU-hours."]}}